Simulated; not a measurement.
{"formula": "TiOSCl6", "space_group": "P-1", "property": "refractive index and optical absorption", "method": {"name": "r²SCAN+U+rVV10 by independent particles, moved to HSE06's gap, without excitons, local fields, phonons or spin–orbit coupling", "program": "dft", "known_error": "In our tests on three crystals of molecules or rare-gas atoms the refractive index was 6 to 9% too high, partly because their relaxed cells are denser than the measured ones."}, "notes": ["The onsets rest on HSE06's gap, which is too narrow in such crystals, and leave out excitons, which lower a real edge and so take back much of that error, or reverse it. In our two tests, that gap lay 0.3 and 0.4 eV above the measured edge of absorption.", "Coordinates of k are in the reciprocal axes of the conventional cell.", "The remaining notes are on the crystal's structure and ground state.", "In our tests on five chlorides and bromides, the gap in r²SCAN with a U was up to 1.5 eV too narrow."], "structure": {"cell": {"a": 6.138, "b": 7.607, "c": 10.724, "alpha": 107.25, "beta": 91.94, "gamma": 112.27}, "sites": [["Ti", "2i", 0.0733, 0.2366, 0.1461], ["O", "2i", 0.3047, 0.1033, 0.2109], ["S", "2i", 0.3616, 0.0125, 0.3033], ["Cl", "2i", 0.0409, 0.7266, 0.6551], ["Cl", "2i", 0.0457, 0.8117, 0.329], ["Cl", "2i", 0.1794, 0.6757, 0.9426], ["Cl", "2i", 0.2084, 0.119, 0.9352], ["Cl", "2i", 0.4039, 0.5217, 0.198], ["Cl", "2i", 0.4536, 0.2275, 0.4902]], "relaxed_in": "r²SCAN+U+rVV10 (U = 1.4 eV on Ti)", "starting_structure": "a measured one from the Crystallography Open Database"}, "values": {"refractive_index_at_long_wavelengths": 1.96, "electronic_permittivity": 3.84, "refractive_index_at_589_nm": 2.04, "refractive_index_at_589_nm_by_polarisation": {"at 33° from b": 1.9, "at 29° from c": 2.09, "at 61° from c": 2.13}, "birefringence_at_long_wavelengths": 0.205, "birefringence_at_589_nm": 0.233, "abbe_number": 15, "onset_of_direct_absorption_at_1_per_μm_eV": 3.7, "onset_above_band_gap_eV": 0.07, "onset_of_direct_absorption_at_10_per_μm_eV": 3.93, "direct_absorption_at_589_nm_per_μm": 0, "efficiency_of_an_ideal_solar_cell_0.5_μm_thick_by_direct_absorption_percent": 0.5}, "ground_state": {"method": "r²SCAN+U+rVV10", "program": "dft", "energy_above_hull_meV_per_atom": 0, "magnetic_order": "none"}, "notes_on_the_results": {"notes": ["Every transition is moved up by 0.90 eV, which makes the least direct gap 3.70 eV, as in HSE06. The band gap in HSE06 is 3.63 eV, and without phonons nothing is absorbed between the two.", "The transition across r²SCAN+U+rVV10's least direct gap, at the zone-boundary point k = (0, 0.5, −0.5), is weak: its Kane energy 2|p|²/m is 0.30 eV, as a mean over polarisations. The first transition at that point whose mean Kane energy is 1 eV or more lies 1.66 eV higher.", "Some polarisation reaches 1 per μm at 3.70 eV, and at 3.88 eV all of them do, a spread of 0.19 eV. The first polarisation lies at 38° from a and the last at 56° from b, 90° apart.", "Up to 11 eV, the mean ε₂, smoothed by 0.1 eV, has peaks of 4.0 at 4.5 eV, 4.4 at 5.4 eV and 3.0 at 7.7 eV."]}, "run_times": {"this_property": ["HSE06 single point with band energies (18 atoms, 24 k-points, bands at 6 k-points): 31 s on 32 vCPUs (Intel Xeon).", "r²SCAN+U+rVV10 single point with independent-particle optics (18 atoms, 90 k-points, 156 bands, k·p interpolation between the k-points): 89 s on 16 vCPUs (Intel Xeon).", "r²SCAN+U+rVV10 single point with independent-particle optics (18 atoms, 90 k-points, 1 k-point for the optics, 46 empty bands): 51 s on 16 vCPUs (Intel Xeon).", "Together these used 54 vCPU-minutes."]}}